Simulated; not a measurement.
{"formula": "Co3FeSe4", "space_group": "Cm", "property": "phonon spectrum", "method": {"name": "harmonic phonons by finite displacements in r²SCAN", "program": "Our DFT code for the forces and phonopy 4.13 for the interpolation, with our own scripts for the force constants and sums", "known_error": "In our tests of r²SCAN, 11 of 136 crystals with a measured structure had an imaginary mode, and in 7 crystals whose lowest mode was at 20i to 73i cm⁻¹, VASP's lay within 9 cm⁻¹ of it."}, "notes": ["The force constants are from frozen waves at 6 distinct wavevectors, on a superlattice that is at least 10 Å across. The softest waves were calculated again with more k-points.", "The electrons are smeared by 0.15 eV, which weakens any anomaly that comes from the Fermi surface.", "The zone's boundary is listed only where a wave doubles the cell.", "The forces are those of its calculated ferrimagnetic order at 0 K.", "The k-points can move a metal's low modes far: in our tests a denser mesh raised one by half in one metal, and made a large imaginary one real in another.", "The dispersion's lines are in the reciprocal axes of the conventional cell, and run from Γ up to the wave that doubles the primitive cell. A point with * is interpolated, which is least sure for the lowest branches, and can make a real mode imaginary.", "A negative frequency is an imaginary one.", "Wavevectors q are in the reciprocal axes of the conventional cell.", "The remaining notes are on the crystal's structure and ground state.", "r²SCAN can give a metal moments that are too large, or that the real one lacks, and can choose the wrong order."], "caution": "Some of these results are doubtful; see the notes after them.", "values": {"has_imaginary_modes": true, "most_imaginary_frequency_cm-1": -11, "most_imaginary_at": "q = (1, 0, 1/2)", "highest_frequency_cm-1": 279, "optical_frequencies_at_gamma_cm-1": [47, 79, 82, 98, 119, 123, 162, 164, 176, 177, 179, 189, 214, 226, 227, 233, 238, 248, 267, 273, 276], "frequencies_at_zone_boundary_cm-1": {"q = (1, 0, 1/2)": [-11, 45, 49, 69, 74, 82, 88, 90, 152, 160, 162, 169, 181, 207, 210, 210, 219, 224, 228, 230, 248, 259, 265, 273], "q = (1/2, 1/2, 1/2)": [10, 57, 68, 73, 79, 84, 93, 126, 131, 144, 151, 170, 186, 207, 209, 216, 218, 224, 233, 237, 246, 259, 268, 279], "q = (0, 0, 1/2)": [12, 44, 51, 70, 79, 88, 113, 124, 124, 134, 165, 171, 179, 180, 213, 214, 218, 229, 231, 232, 246, 266, 272, 279], "q = (1, 0, 0)": [35, 41, 71, 74, 75, 81, 97, 111, 131, 149, 159, 173, 176, 184, 189, 211, 212, 222, 227, 236, 246, 264, 267, 269], "q = (1/2, 1/2, 0)": [36, 44, 48, 73, 76, 86, 103, 121, 126, 143, 166, 169, 172, 180, 205, 218, 222, 229, 232, 236, 245, 264, 270, 273]}, "dispersion_cm-1": {"(ζ, 0, 0)": {"ζ = 0": [0, 0, 0, 47, 79, 82, 98, 119, 123, 162, 164, 176, 177, 179, 189, 214, 226, 227, 233, 238, 248, 267, 273, 276], "ζ = 1/4*": [21, 27, 35, 45, 78, 83, 100, 121, 125, 156, 165, 171, 182, 182, 193, 215, 226, 228, 231, 240, 247, 267, 272, 276], "ζ = 1/2*": [38, 43, 47, 60, 75, 84, 105, 120, 128, 149, 163, 170, 179, 185, 201, 212, 221, 224, 231, 241, 245, 266, 268, 273], "ζ = 3/4*": [35, 49, 62, 71, 71, 84, 108, 110, 130, 149, 160, 173, 176, 186, 197, 208, 215, 221, 234, 235, 245, 265, 267, 270], "ζ = 1": [35, 41, 71, 74, 75, 81, 97, 111, 131, 149, 159, 173, 176, 184, 189, 211, 212, 222, 227, 236, 246, 264, 267, 269]}, "(0, ζ, 0)": {"ζ = 0": [0, 0, 0, 47, 79, 82, 98, 119, 123, 162, 164, 176, 177, 179, 189, 214, 226, 227, 233, 238, 248, 267, 273, 276], "ζ = 1/12*": [-5, 7, 12, 48, 79, 82, 98, 119, 123, 161, 164, 175, 177, 181, 190, 214, 225, 228, 233, 238, 248, 267, 273, 276], "ζ = 1/4*": [5, 21, 31, 53, 78, 81, 99, 120, 122, 157, 165, 167, 179, 182, 193, 215, 224, 228, 233, 237, 247, 266, 272, 275], "ζ = 1/2*": [20, 40, 56, 64, 73, 78, 103, 115, 124, 151, 160, 168, 177, 184, 195, 217, 220, 221, 230, 238, 246, 265, 270, 272], "ζ = 3/4*": [31, 46, 67, 70, 73, 79, 103, 109, 128, 149, 159, 172, 174, 186, 192, 213, 215, 221, 227, 237, 246, 265, 268, 269], "ζ = 1": [35, 41, 71, 74, 75, 81, 97, 111, 131, 149, 159, 173, 176, 184, 189, 211, 212, 222, 227, 236, 246, 264, 267, 269]}, "(0, 0, ζ)": {"ζ = 0": [0, 0, 0, 47, 79, 82, 98, 119, 123, 162, 164, 176, 177, 179, 189, 214, 226, 227, 233, 238, 248, 267, 273, 276], "ζ = 1/8*": [5, 15, 26, 48, 80, 81, 100, 119, 123, 159, 163, 177, 177, 181, 191, 214, 225, 228, 233, 237, 247, 267, 273, 277], "ζ = 1/4*": [9, 29, 49, 49, 80, 84, 104, 121, 123, 149, 166, 175, 177, 182, 199, 214, 224, 229, 232, 235, 247, 266, 273, 278], "ζ = 3/8*": [12, 40, 50, 65, 78, 87, 110, 123, 124, 139, 165, 172, 178, 181, 208, 214, 221, 229, 232, 232, 246, 266, 272, 279], "ζ = 1/2": [12, 44, 51, 70, 79, 88, 113, 124, 124, 134, 165, 171, 179, 180, 213, 214, 218, 229, 231, 232, 246, 266, 272, 279]}}, "density_of_states": {"bin_width_cm-1": 20, "percent_of_modes": [1, 4, 7, 9, 5, 5, 6, 7, 7, 8, 10, 14, 5, 12], "percent_imaginary": 0.2}, "mean_frequency_cm-1": null, "zero_point_energy_meV_per_atom": null, "vibrational_entropy_J_per_K_mol_atoms": null, "isochoric_heat_capacity_J_per_K_mol_atoms": null}, "structure": {"cell": {"a": 7.896, "b": 7.897, "c": 5.4, "beta": 91.39}, "sites": [["Co", "2a", 0, 0, 0], ["Co", "4b", 0.2312, 0.2527, 0.4992], ["Fe", "2a", 0.9783, 0, 0.5001], ["Se", "2a", 0.2404, 0, 0.747], ["Se", "2a", 0.7342, 0, 0.7578], ["Se", "4b", 0.4784, 0.2474, 0.2461]], "relaxed_in": "r²SCAN", "starting_structure": "a calculated one from the Alexandria database"}, "ground_state": {"method": "r²SCAN", "program": "our DFT code", "energy_above_hull_meV_per_atom": 39, "magnetic_order": "ferrimagnetic", "kind_of_order_is_decided_in_this_method": false}, "notes_on_the_results": {"notes": ["There are imaginary modes at 1 of the 6 wavevectors that were calculated. The lowest calculated mode is 11i cm⁻¹ at q = (1, 0, 1/2). It has 51% of its kinetic energy on Co and 47% on Se. Co moves furthest. So in r²SCAN the crystal would distort at 0 K, but that functional can invent such a mode in a magnetic metal. In our test it gave a stable ferromagnet (hcp Co) a mode of about 250i cm⁻¹ in two codes, where PBEsol has a real one at 266 cm⁻¹.", "The sums over the modes don't count as values, since they need every mode to be real. With every imaginary mode, which is 0.2% of all, taken as a real one of the same size, the sums over the zone give a mean frequency of 164 cm⁻¹, a zero-point energy of 30.4 meV per atom, and at 298 K an entropy of 35.8 and a heat capacity of 23.5 J/(K·mol of atoms). The lowest gap in the spectrum runs from 248 to 259 cm⁻¹.", "It's calculated as a metal, without LO–TO splitting, so if the real crystal has a gap, the top of each band of modes may be too low.", "The remaining notes are on the crystal's structure and ground state.", "The crystal's relaxation began in space group P-43m with 8 atoms in the primitive cell, and didn't keep that symmetry.", "The magnetic order is undecided, since the lowest states are too close to rank with confidence.", "The ground state's bands, in r²SCAN, touch or overlap only slightly, and that functional can close a real gap."]}, "run_times": {"this_property": ["Our DFT code, r²SCAN single point, 175 runs (spin-polarised): from 53 s (8 atoms, 640 k-points) to 8.1 min (16 atoms, 320 k-points) on 16 vCPUs, summing to 9.8 h.", "phonopy, phonon spectrum and thermal properties from given force constants (8 atoms): 2 s on 4 vCPUs (AMD EPYC).", "phonopy, phonon density of states from given force constants (8 atoms): 2 s on 4 vCPUs (AMD EPYC).", "phonopy, phonon dispersion from given force constants (8 atoms): 1 s on 4 vCPUs (AMD EPYC).", "Together these used 157 vCPU-hours."]}}